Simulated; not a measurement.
{"formula": "Zn2Sn2SbP3", "space_group": "C2", "property": "Seebeck coefficient against doping and temperature", "of": {"carriers": "holes"}, "method": {"name": "Boltzmann equation at a constant relaxation time, on r²SCAN's bands with spin–orbit coupling and without rVV10", "program": "The DFT code and BoltzTraP2 26.3.1", "known_error": "In our tests on 18 doped crystals with gaps under 1 eV in r²SCAN, it missed 76 measured coefficients by 24 μV/K in the median, and nine in ten by under 100."}, "notes": ["BoltzTraP2 interpolated the bands from 537 k-points that symmetry leaves distinct, and misses further points near the edges by about 1 meV.", "Each mass is that of one parabolic band with as many holes and the same conductivity or Seebeck coefficient. Those are of the holes alone, and count the undoped crystal's own among them.", "The values without an axis are for grains of all orientations side by side. In so low a symmetry the axes are the conductivity's principal ones, which are found anew at each doping and temperature.", "While one sign of carrier conducts, the coefficient depends on how the relaxation time changes with energy, and not on its length. The second set of values has scattering in proportion to the density of states, which in doped crystals missed measurements by more, nearly always falling short, and sometimes had the wrong sign.", "Doping only moves the Fermi level in the static crystal's bands, which is crude at 10²¹ per cm³. Phonon drag and polarons are left out, and whether the crystal can be so doped or so heated isn't calculated.", "The remaining notes are on the crystal's structure and ground state.", "Without spin–orbit coupling, a narrow gap in r²SCAN+rVV10 of a compound of Sb, Te, Hg or Tl can be too wide as well as too narrow."], "caution": "Some of these results are doubtful; see the notes after them.", "structure": {"cell": {"a": 12.957, "b": 5.784, "c": 5.799, "beta": 116.56}, "sites": [["Zn", "4c", 0.1353, 0, 0.8619], ["Sn", "4c", 0.1284, 0.5349, 0.3912], ["Sb", "2a", 0, 0.2332, 0], ["P", "2b", 0, 0.7947, 0.5], ["P", "4c", 0.25, 0.2703, 0.7678]], "relaxed_in": "r²SCAN+rVV10", "starting_structure": "a calculated one from the Open Quantum Materials Database"}, "values": {"net_doping_per_cm3": [1e+18, 1e+19, 1e+20, 1e+21], "seebeck_coefficient_microvolt_per_K": {"300 K": [374, 199, 97, 42], "600 K": [524, 334, 179, 79], "900 K": [322, 417, 243, 110]}, "seebeck_coefficient_with_scattering_by_density_of_states_microvolt_per_K": {"300 K": [281, 107, 31, 18], "600 K": [394, 214, 77, 32], "900 K": [-178, 265, 128, 46]}, "seebeck_coefficient_by_axis_microvolt_per_K": {"best conducting": {"300 K": [362, 185, 85, 36], "600 K": [502, 312, 160, 70], "900 K": [364, 394, 223, 99]}, "second": {"300 K": [393, 220, 105, 43], "600 K": [543, 352, 187, 80], "900 K": [310, 428, 250, 111]}, "third": {"300 K": [416, 244, 129, 50], "600 K": [585, 395, 223, 93], "900 K": [230, 467, 287, 127]}}, "conductivity_over_relaxation_time_1e18_per_ohm_m_s": {"300 K": [0.095, 0.86, 6.5, 53], "600 K": [0.072, 0.7, 6.2, 52], "900 K": [0.094, 0.62, 5.9, 51]}, "conductivity_over_relaxation_time_by_axis_1e18_per_ohm_m_s": {"best conducting": {"300 K": [0.19, 1.7, 11, 67], "600 K": [0.13, 1.2, 9.8, 66], "900 K": [0.14, 0.97, 8.7, 64]}, "second": {"300 K": [0.07, 0.67, 6.2, 54], "600 K": [0.063, 0.62, 6.0, 53], "900 K": [0.09, 0.59, 5.7, 51]}, "third": {"300 K": [0.022, 0.22, 2.7, 38], "600 K": [0.027, 0.27, 3.0, 38], "900 K": [0.053, 0.31, 3.2, 37]}}, "undoped_seebeck_coefficient_microvolt_per_K": {"600 K": -270, "900 K": -163}, "undoped_seebeck_coefficient_with_scattering_by_density_of_states_microvolt_per_K": {"600 K": -517, "900 K": -337}, "undoped_seebeck_coefficient_by_axis_microvolt_per_K": {"best conducting": {"600 K": -132, "900 K": -84}, "second": {"600 K": -312, "900 K": -188}, "third": {"600 K": -469, "900 K": -272}}, "undoped_conductivity_over_relaxation_time_1e18_per_ohm_m_s": {"600 K": 0.0048, "900 K": 0.083}, "undoped_conductivity_over_relaxation_time_by_axis_1e18_per_ohm_m_s": {"best conducting": {"600 K": 0.0063, "900 K": 0.11}, "second": {"600 K": 0.0046, "900 K": 0.083}, "third": {"600 K": 0.0034, "900 K": 0.059}}, "undoped_carriers_of_each_sign_per_cm3": {"600 K": 1.8e+16, "900 K": 4.3e+17}, "fermi_level_below_the_valence_band_top_eV": {"300 K": [-0.04, 0.03, 0.14, 0.39], "600 K": [-0.17, -0.04, 0.11, 0.37], "900 K": [-0.31, -0.14, 0.06, 0.35]}, "conductivity_mass_in_electron_masses": {"300 K": [0.3, 0.33, 0.43, 0.53], "600 K": [0.39, 0.4, 0.45, 0.54], "900 K": [0.45, 0.45, 0.48, 0.56]}, "seebeck_mass_in_electron_masses": {"300 K": [0.39, 0.44, 0.75, 1.4], "600 K": [0.64, 0.67, 0.86, 1.4], "900 K": [0.87, 0.89, 1.0, 1.3]}, "highest_power_factor_over_relaxation_time_1e10_W_per_m_K2_s": {"300 K": 9.1, "600 K": 32, "900 K": 61}, "doping_at_that_power_factor_per_cm3": {"300 K": 9e+20, "600 K": 1e+21, "900 K": 1e+21}, "seebeck_coefficient_at_that_power_factor_microvolt_per_K": {"300 K": 43, "600 K": 79, "900 K": 110}, "with_a_coefficient_of_at_least_100_microvolt_per_K": {"highest_power_factor_over_relaxation_time_1e10_W_per_m_K2_s": {"300 K": 6.0, "600 K": 30}, "doping_at_that_power_factor_per_cm3": {"300 K": 9e+19, "600 K": 5e+20}, "seebeck_coefficient_at_that_power_factor_microvolt_per_K": {"300 K": 101, "600 K": 101}}, "gap_of_these_bands_eV": 0.64}, "ground_state": {"method": "r²SCAN+rVV10", "program": "dft", "energy_above_hull_meV_per_atom": 32, "magnetic_order": "none"}, "notes_on_the_results": {"notes": ["The undoped crystal's own electrons and holes change the coefficient by 10 μV/K or more up to 10¹⁸ per cm³ at 900 K, and the second set's often at heavier doping and lower temperature too. Those values hang on the gap, and on giving electrons and holes the same relaxation time. r²SCAN usually makes a gap too narrow. HSE06 gives these bands a gap of 1.00 eV.", "The bands have a gap of 0.64 eV, against a gap of 0.70 eV without spin–orbit coupling.", "Within 0.3 eV of their top, the valence bands have maxima at Γ (one valley) and at Γ (one valley, 0.12 eV lower).", "The undoped values hang on the gap, and the coefficient above all on the assumption that electrons and holes have the same relaxation time. At 600 K they hold only for a perfect crystal, since a real one's defects can outnumber so few carriers. At 300 K the gap is too wide for the sums to give them.", "The highest power factor is sought among the dopings of 10¹⁷ to 10²¹ per cm³ that give the coefficient the carriers' own sign, and leave the Fermi level within 0.5 eV of the gap. At 600 and 900 K it is still rising at one of those limits. At 300 and 600 K its coefficient is under 100 μV/K in size, so the carriers' own conduction of heat would leave a poor thermoelectric."]}, "run_times": {"this_property": ["r²SCAN single point, 2 runs (8 atoms): 7 s (48 k-points) and 11 s (200 k-points) on 4 vCPUs (AMD EPYC).", "r²SCAN single point with band energies (8 atoms, 128 k-points, bands at 194 k-points): 10 s on 16 vCPUs (AMD EPYC).", "r²SCAN single point with band energies (8 atoms, 128 k-points, bands at 5 k-points): 9 s on 4 vCPUs (AMD EPYC).", "r²SCAN+SOC single point with band energies, 4 runs (8 atoms, 96 k-points): from 23 s (bands at 58 k-points) to 69 s (bands at 233 k-points) on 16 vCPUs (AMD EPYC), summing to 2.8 min.", "BoltzTraP2, band interpolation and Boltzmann transport (8 atoms, 14 bands, 537 irreducible k-points): 31 s on 4 vCPUs (AMD EPYC).", "BoltzTraP2, band interpolation and search for valleys (8 atoms, 14 bands, 537 irreducible k-points): 29 s on 4 vCPUs (AMD EPYC).", "Together these used 54 vCPU-minutes."]}}